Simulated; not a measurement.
{"formula": "CaAl2O4", "space_group": "P6_3", "property": "Bader charges", "method": {"name": "r²SCAN, with Bader's analysis of the density", "program": "our DFT code", "known_error": "In our tests on over 100 crystals, our DFT code's and VASP's mean charges of an element differed by 0.01 e in the median, and by about 0.3 e at most, in perchlorates, where our DFT code's match a calculation with all the electrons."}, "notes": ["A Bader charge is not an oxidation state: in a salt it's usually smaller, and in an alloy it also counts how the atoms share the space.", "Our own script averages the atoms' charges, and gives any maximum of the density on a bond between two like atoms of a non-metal or metalloid to those atoms.", "The remaining notes are on the crystal's structure and ground state.", "A real form can lie above another if it is made at high pressure or temperature. DFT can also misrank two forms, as r²SCAN puts rutile above anatase, and hcp Co above bcc.", "The gap in r²SCAN is typically 20 to 30% too narrow, by our tests."], "caution": "The crystal's structure or ground state is in some doubt; see the notes after the results.", "values": {"mean_charges_e": {"Ca": 1.64, "Al": 2.56, "O": -1.69}, "mean_basin_volumes_Å3": {"Ca": 12.7, "Al": 3.5, "O": 17.4}}, "structure": {"cell": {"a": 8.743, "c": 8.096}, "sites": [["Ca", "2a", 0, 0, 0], ["Ca", "2b", "1/3", "2/3", 0.0032], ["Ca", "2b", "1/3", "2/3", 0.5707], ["Al", "6c", 0.0207, 0.3393, 0.7051], ["Al", "6c", 0.0278, 0.3419, 0.3118], ["O", "6c", 0.0985, 0.5531, 0.7871], ["O", "6c", 0.111, 0.2244, 0.8034], ["O", "6c", 0.1214, 0.3836, 0.5093], ["O", "6c", 0.2081, 0.7908, 0.177]], "relaxed_in": "r²SCAN", "starting_structure": "a calculated one from the Materials Project"}, "ground_state": {"method": "r²SCAN", "program": "our DFT code", "energy_above_hull_meV_per_atom": 20, "magnetic_order": "none"}, "notes_on_the_results": {"notes": ["The remaining notes are on the crystal's structure and ground state.", "The crystal lies 20 meV per atom above another structure of this formula, one from the Materials Project in space group P2_1/m."]}, "run_times": {"this_property": ["Our DFT code, r²SCAN single point with Bader charges (42 atoms, 5×5×5 k-mesh): 25 s on 16 vCPUs (Intel Xeon)."]}}